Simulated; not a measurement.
{"material": "amorphous C₉₄Si₆ at 2.103 g/cm³", "nominal_atomic_percent": {"C": 94.0, "Si": 6.0}, "how_its_cells_were_made": "Learned potentials (NEPs) cooled 6 melts of about 100 atoms (starting temperature 4600 to 4900 K) at 160 to 680 K/ps, at the stated density. Of several coolings of each, the amorphous one of lowest energy was annealed by the learned potential PET-MAD. The amorphous ones were 5 from NEP89. VASP, in r²SCAN+rVV10 without spin, then relaxed each glass's atoms at 0 K. Springs hindered gas molecules from forming while it was hot. The density is an input. So fast a quench leaves far more dangling bonds than a real film has, and the composition may really crystallise or unmix.", "remarks": ["Some of these results are doubtful; see the notes after them."], "cell": "Number 1 of 5. One cell's values scatter about the glass's.", "atoms_in_the_cell": {"C": 94, "Si": 6}, "structure": {"method": "A learned potential's quench, last relaxed in r²SCAN+rVV10 by our DFT code.", "cubic_cell_side_angstrom": 10.081, "positions_angstrom": {"C": [[2.11, 3.55, 3.54], [0.76, 3.24, 7.5], [0.29, 0.09, 9.98], [7.01, 9.5, 6.3], [7.81, 8.04, 4.52], [2.36, 5.99, 9.58], [2.61, 5.57, 4.63], [9.53, 6.42, 5.25], [7.17, 2.48, 6.5], [5.67, 4.3, 7.28], [8.02, 4.24, 3.31], [1.14, 0.89, 1.93], [7.27, 2.78, 5.08], [8.06, 1.41, 6.93], [6.68, 3.52, 3.01], [7.72, 8.61, 1.94], [0.21, 7.59, 5.92], [1.15, 6.94, 7.0], [8.34, 6.59, 4.57], [6.3, 1.52, 9.43], [3.23, 6.84, 5.2], [9.25, 8.48, 6.6], [8.47, 8.65, 3.21], [8.5, 7.97, 9.32], [2.68, 0.86, 4.69], [2.76, 7.05, 6.69], [3.89, 9.06, 1.9], [7.51, 3.76, 9.66], [6.79, 2.79, 8.92], [5.57, 4.52, 3.31], [5.67, 9.19, 8.74], [9.19, 5.53, 9.88], [9.45, 3.9, 5.59], [6.31, 2.54, 4.07], [7.65, 3.62, 0.98], [4.32, 2.02, 2.52], [8.55, 8.67, 0.71], [4.06, 8.85, 3.37], [1.52, 3.82, 0.05], [9.74, 9.4, 0.92], [1.2, 2.42, 9.82], [0.87, 2.2, 8.44], [9.41, 1.6, 6.84], [5.16, 9.47, 1.16], [5.95, 9.4, 5.43], [5.26, 6.85, 7.36], [1.76, 0.18, 5.25], [1.3, 4.51, 7.74], [8.37, 3.59, 4.66], [5.21, 1.73, 3.75], [2.28, 7.19, 1.6], [6.21, 8.69, 2.05], [1.91, 5.8, 3.46], [1.83, 4.73, 9.06], [0.87, 5.47, 6.83], [7.21, 5.92, 8.43], [9.91, 2.93, 6.5], [7.2, 0.35, 7.41], [4.9, 8.91, 9.84], [2.21, 7.06, 2.99], [6.09, 5.53, 4.08], [3.66, 3.78, 5.7], [7.53, 5.55, 4.0], [6.24, 8.22, 4.54], [9.6, 6.84, 9.25], [8.02, 5.04, 9.22], [3.72, 6.94, 7.65], [0.31, 7.41, 8.3], [0.01, 9.99, 8.63], [8.14, 8.72, 5.87], [9.82, 9.13, 3.3], [8.63, 4.27, 1.8], [5.57, 8.42, 3.25], [1.93, 6.08, 0.82], [1.17, 4.81, 1.28], [2.85, 7.91, 4.01], [1.62, 4.59, 2.74], [6.02, 5.58, 7.73], [2.76, 4.17, 4.74], [6.58, 3.14, 7.5], [3.81, 7.95, 9.92], [7.27, 7.34, 8.63], [9.55, 8.69, 8.11], [6.37, 0.37, 8.54], [6.62, 2.94, 1.66], [10.02, 5.2, 5.8], [0.22, 9.84, 2.17], [0.96, 1.23, 0.53], [3.3, 6.96, 9.06], [6.1, 7.91, 8.1], [4.55, 4.04, 6.53], [9.67, 4.95, 1.05], [0.19, 1.07, 7.89], [3.2, 8.15, 1.12]], "Si": [[5.64, 1.41, 1.12], [2.46, 1.79, 3.01], [1.04, 8.72, 4.63], [4.56, 0.25, 4.57], [4.48, 3.86, 1.93], [5.23, 6.74, 5.3]]}}, "density": {"method": "It's an input.", "g_per_cm3": 2.1}, "pressure": {"method": "The static pressure at that density, in r²SCAN+rVV10 by our DFT code.", "known_error": "It was within 1.5 GPa of VASP's in 19 films. It depends on the quench, and isn't a prediction of a deposited film's stress.", "gpa": -7.0}, "thermal_conductivity": {"method": "Calculated by the harmonic theory of Allen and Feldman, in r²SCAN+rVV10 without spin, by our plane-wave PAW DFT code. That relaxed the cell's atoms again at its volume, to 0.003 eV/Å, and found its force constants by perturbation theory, at 500 eV and the k-point (¼, ¼, ¼). They were interpolated to 4×4×4 wavevectors. The long-ranged forces of the Born charges are left out in this cell, where the filled and empty levels at that k-point, which may be a defect's, lie within 0.5 eV, and the levels there are smeared by 0.05 eV. A mode's diffusivity sums its couplings to the others by the heat flux, and we gave that sum's delta function a Gaussian's standard deviation of 2.5 meV, which is four spacings of the lower half of the modes. The modes have Bose–Einstein statistics, and the structure is frozen at every temperature. Anharmonicity, the long free paths of sound waves, any electrons' heat and a film's interfaces are left out.", "known_error": "It failed its check, and can read far too low. For 17 films of silicon nitride, silicon and carbon at room temperature, it gave a median 0.7 of the measured value, and 0.4 to 1.0 for eight in ten. It told them apart no better than one constant does. Hydrogenated silicon came out at a third of the measured value, and a bulk diamond-like carbon at under a tenth. Three carbon films read 0.8 to 1.5 at room temperature, and 0.4 to 0.9 at 100 K.", "cautions": ["Some of these results are doubtful; see the notes after them."], "at_300_k_w_per_m_k": 1.35, "along_x_y_and_z_at_300_k_w_per_m_k": [1.01, 1.46, 1.58], "by_temperature_w_per_m_k": {"100 K": 0.386, "150 K": 0.675, "200 K": 0.94, "250 K": 1.16, "300 K": 1.35, "400 K": 1.61, "500 K": 1.79, "600 K": 1.9}, "notes_on_the_results": {"cautions": ["In this cell, halving or doubling the Gaussian changes the value at 100 K by 17%."]}}, "notes_on_the_results": {"remarks": ["1 of the 6 melts ended with crystallites or stacked layers, and is left out."]}, "run_times": ["r²SCAN+rVV10 relaxation, perturbation theory and Allen–Feldman sums in our DFT code (100 atoms): 397 s on 16 vCPUs (AMD EPYC)."]}